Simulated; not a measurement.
{"formula": "Pb4SeBr6", "space_group": "Imm2", "property": "Seebeck coefficient against doping and temperature", "of": {"carriers": "electrons"}, "method": {"name": "Boltzmann equation at a constant relaxation time, on HSE06's bands with spin–orbit coupling, as our own script fitted them to its levels and r²SCAN's", "program": "The DFT code and BoltzTraP2 26.3.1", "known_error": "In our only tests with gaps over 1 eV in r²SCAN, on three oxides and TiCoSb, whose gaps reach 2.2 eV, it fell short of all 14 measured coefficients, typically by a third."}, "notes": ["BoltzTraP2 interpolated the bands from 191 k-points that symmetry leaves distinct, and misses further points near the edges by about 2 meV.", "Each mass is that of one parabolic band with as many electrons and the same conductivity or Seebeck coefficient.", "The values without an axis are for grains of all orientations side by side.", "While one sign of carrier conducts, the coefficient depends on how the relaxation time changes with energy, and not on its length. The second set of values has scattering in proportion to the density of states, which in doped crystals missed measurements by more, nearly always falling short, and sometimes had the wrong sign.", "The highest power factor is sought among the dopings of 10¹⁷ to 10²¹ per cm³ that give the coefficient the carriers' own sign, and leave the Fermi level within 0.5 eV of the gap.", "Doping only moves the Fermi level in the static crystal's bands, which is crude at 10²¹ per cm³. Phonon drag and polarons are left out, and whether the crystal can be so doped or so heated isn't calculated.", "The remaining notes are on the crystal's structure and ground state.", "Without spin–orbit coupling, the gap in r²SCAN+rVV10 of a halide of Tl or Pb is typically about 10% too narrow.", "With spin–orbit coupling a gap in r²SCAN+rVV10 is usually too narrow, so it needn't be nearer the real one than the gap without."], "structure": {"cell": {"a": 4.332, "b": 15.765, "c": 9.859}, "sites": [["Pb", "2a", 0, 0, 0], ["Pb", "2b", 0, 0.5, 0.0315], ["Pb", "4d", 0, 0.2452, 0.7776], ["Se", "2a", 0, 0, 0.7147], ["Br", "4d", 0, 0.1189, 0.2949], ["Br", "4d", 0, 0.3102, 0.078], ["Br", "4d", 0, 0.3629, 0.4687]], "relaxed_in": "r²SCAN+rVV10", "starting_structure": "a calculated one from the Materials Project"}, "values": {"net_doping_per_cm3": [1e+18, 1e+19, 1e+20, 1e+21], "seebeck_coefficient_microvolt_per_K": {"300 K": [-438, -251, -117, -29], "600 K": [-563, -367, -189, -52], "900 K": [-624, -426, -236, -73]}, "seebeck_coefficient_with_scattering_by_density_of_states_microvolt_per_K": {"300 K": [-353, -166, -47, -5], "600 K": [-466, -272, -108, -8], "900 K": [-536, -339, -156, -19]}, "seebeck_coefficient_by_axis_microvolt_per_K": {"a": {"300 K": [-450, -264, -126, -27], "600 K": [-576, -380, -199, -50], "900 K": [-633, -435, -243, -71]}, "b": {"300 K": [-439, -252, -116, -27], "600 K": [-559, -363, -182, -46], "900 K": [-616, -419, -228, -67]}, "c": {"300 K": [-410, -220, -85, -44], "600 K": [-524, -329, -158, -75], "900 K": [-600, -404, -220, -97]}}, "conductivity_over_relaxation_time_1e18_per_ohm_m_s": {"300 K": [0.049, 0.47, 4.2, 25], "600 K": [0.04, 0.4, 3.7, 24], "900 K": [0.034, 0.33, 3.1, 21]}, "conductivity_over_relaxation_time_by_axis_1e18_per_ohm_m_s": {"a": {"300 K": [0.074, 0.74, 7.1, 50], "600 K": [0.068, 0.68, 6.6, 46], "900 K": [0.06, 0.6, 5.8, 40]}, "b": {"300 K": [0.04, 0.39, 3.4, 18], "600 K": [0.033, 0.32, 3.0, 17], "900 K": [0.026, 0.26, 2.4, 15]}, "c": {"300 K": [0.032, 0.3, 1.9, 8.0], "600 K": [0.02, 0.19, 1.5, 8.1], "900 K": [0.014, 0.14, 1.2, 7.8]}}, "fermi_level_above_the_conduction_band_bottom_eV": {"300 K": [-0.06, 0.0, 0.1, 0.33], "600 K": [-0.2, -0.07, 0.07, 0.31], "900 K": [-0.36, -0.18, 0.01, 0.29]}, "conductivity_mass_in_electron_masses": {"300 K": [0.58, 0.59, 0.68, 1.1], "600 K": [0.7, 0.71, 0.77, 1.2], "900 K": [0.84, 0.85, 0.9, 1.3]}, "seebeck_mass_in_electron_masses": {"300 K": [0.65, 0.69, 0.94, 0.96], "600 K": [0.86, 0.87, 0.94, 0.88], "900 K": [0.92, 0.92, 0.94, 0.84]}, "highest_power_factor_over_relaxation_time_1e10_W_per_m_K2_s": {"300 K": 5.7, "600 K": 14, "900 K": 20}, "doping_at_that_power_factor_per_cm3": {"300 K": 1e+20, "600 K": 2e+20, "900 K": 3e+20}, "seebeck_coefficient_at_that_power_factor_microvolt_per_K": {"300 K": -108, "600 K": -149, "900 K": -166}, "gap_of_these_bands_eV": 2.12}, "ground_state": {"method": "r²SCAN+rVV10", "program": "dft", "energy_above_hull_meV_per_atom": 28, "magnetic_order": "none"}, "notes_on_the_results": {"notes": ["The bands are r²SCAN's, corrected by a fit to HSE06's own levels at 60 k-points. Near the edges the fit misses a point that is left out of it by about 23 meV, on average.", "The bands have a gap of 2.12 eV, against a gap of 1.82 eV in r²SCAN with spin–orbit coupling.", "Within 0.3 eV of their bottom, the conduction bands have minima at the zone-boundary point k = (0, 1, 0) (one valley), at the zone-boundary point k = (0, 0.5, 0.5) (2 valleys, in one spin–orbit branch, 0.10 eV higher) and at a point near k = (0.31, 0, 0) (2 valleys, in one spin–orbit branch, 0.23 eV higher). Here k is in the reciprocal axes of the conventional cell. Near the valence band's top the fit misses one of HSE06's own levels by 63 meV. Valleys with a barrier of under 15 meV between them count as one. Where the coupling parts the spins, a valley that is named for a point may lie beside it."]}, "run_times": {"this_property": ["r²SCAN single point, 2 runs (11 atoms): 13 s (40 k-points) and 26 s (135 k-points) on 4 vCPUs (AMD EPYC).", "r²SCAN single point with band energies, 2 runs (11 atoms, 40 k-points): 16 s (bands at 12 k-points) and 29 s (bands at 44 k-points) on 4 vCPUs (AMD EPYC).", "r²SCAN+SOC single point with band energies, 7 runs (11 atoms, 40 k-points): from 15 s (bands at 6 k-points) to 52 s (bands at 22 k-points) on 16 vCPUs, summing to 3.8 min.", "Gaussian-process model of a hybrid's correction to the bands, 5 runs: 1 to 4 s each on 4 vCPUs (Intel Xeon), summing to 11 s.", "HSE06+SOC single point with band energies, 4 runs (11 atoms, 16 k-points, light settings): from 3.0 min to 5.3 min (both of those: bands at 12 k-points) on 16 vCPUs, summing to 16 min.", "BoltzTraP2, band interpolation and Boltzmann transport (11 atoms, 18 bands, 191 irreducible k-points): 6 s on 4 vCPUs (Intel Xeon).", "BoltzTraP2, band interpolation and search for valleys (11 atoms, 18 bands, 191 irreducible k-points): 4 s on 4 vCPUs (Intel Xeon).", "Together these used 5.4 vCPU-hours."]}}